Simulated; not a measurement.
{"formula": "Na3P", "space_group": "P6_3/mmc", "property": "Seebeck coefficient against doping and temperature", "of": {"carriers": "holes"}, "method": {"name": "Boltzmann equation at a constant relaxation time, on HSE06's bands with spin–orbit coupling, as our own script fitted them to its levels and r²SCAN's", "program": "The DFT code and BoltzTraP2 26.3.1", "known_error": "In our tests on 16 doped crystals with gaps under 1 eV in r²SCAN, it missed 66 measured coefficients by 20 μV/K in the median, and nine in ten by under 70. Our checks add no k-points between the lines that a note describes, so a value can occasionally be off by several times what they show, above all where many bands cross near an edge, as in a supercell."}, "notes": ["Each mass is that of one parabolic band with as many holes and the same conductivity or Seebeck coefficient.", "The values without an axis are for grains of all orientations side by side.", "While one sign of carrier conducts, the coefficient depends on how the relaxation time changes with energy, and not on its length. The second set of values has scattering in proportion to the density of states, which in doped crystals missed measurements by more, nearly always falling short, and sometimes had the wrong sign.", "Doping only moves the Fermi level in the static crystal's bands, which is crude at 10²¹ per cm³. Phonon drag and polarons are left out, and whether the crystal can be so doped or so heated isn't calculated."], "caution": "Some of these results are doubtful; see the notes after them.", "structure": {"cell": {"a": 4.928, "c": 8.775}, "sites": [["Na", "2b", 0, 0, 0.25], ["Na", "4f", "1/3", "2/3", 0.5804], ["P", "2c", "1/3", "2/3", 0.25]], "relaxed_in": "r²SCAN", "starting_structure": "a measured one from the Crystallography Open Database"}, "values": {"net_doping_per_cm3": [1e+18, 1e+19, 1e+20, 1e+21], "seebeck_coefficient_microvolt_per_K": {"300 K": [673, 475, 282, 111], "600 K": [767, 569, 372, 184], "900 K": [708, 620, 423, 231]}, "seebeck_coefficient_with_scattering_by_density_of_states_microvolt_per_K": {"300 K": [575, 380, 209, 70], "600 K": [692, 498, 304, 128], "900 K": [-629, 416, 358, 173]}, "seebeck_coefficient_by_axis_microvolt_per_K": {"a": {"300 K": [675, 477, 285, 113], "600 K": [768, 570, 372, 184], "900 K": [734, 617, 420, 226]}, "c": {"300 K": [659, 461, 266, 94], "600 K": [761, 563, 366, 191], "900 K": [551, 642, 448, 264]}}, "conductivity_over_relaxation_time_1e18_per_ohm_m_s": {"300 K": [0.013, 0.13, 1.3, 14], "600 K": [0.014, 0.14, 1.4, 14], "900 K": [0.014, 0.13, 1.3, 13]}, "conductivity_over_relaxation_time_by_axis_1e18_per_ohm_m_s": {"a": {"300 K": [0.017, 0.17, 1.7, 19], "600 K": [0.018, 0.18, 1.8, 19], "900 K": [0.019, 0.18, 1.8, 17]}, "c": {"300 K": [0.0053, 0.053, 0.53, 4.9], "600 K": [0.005, 0.05, 0.49, 4.7], "900 K": [0.0061, 0.05, 0.5, 5.0]}}, "undoped_seebeck_coefficient_microvolt_per_K": {"600 K": -752, "900 K": -485}, "undoped_seebeck_coefficient_with_scattering_by_density_of_states_microvolt_per_K": {"600 K": -853, "900 K": -545}, "undoped_seebeck_coefficient_by_axis_microvolt_per_K": {"a": {"600 K": -697, "900 K": -442}, "c": {"600 K": -858, "900 K": -566}}, "undoped_conductivity_over_relaxation_time_1e18_per_ohm_m_s": {"600 K": 0.00022, "900 K": 0.014}, "undoped_conductivity_over_relaxation_time_by_axis_1e18_per_ohm_m_s": {"a": {"600 K": 0.00022, "900 K": 0.013}, "c": {"600 K": 0.00023, "900 K": 0.014}}, "undoped_carriers_of_each_sign_per_cm3": {"600 K": 1100000000000000.0, "900 K": 7.7e+16}, "fermi_level_below_the_valence_band_top_eV": {"300 K": [-0.12, -0.06, 0.0, 0.1], "600 K": [-0.31, -0.19, -0.07, 0.08], "900 K": [-0.53, -0.35, -0.17, 0.03]}, "conductivity_mass_in_electron_masses": {"300 K": [2.2, 2.2, 2.1, 2.0], "600 K": [2.1, 2.0, 2.0, 2.0], "900 K": [2.1, 2.1, 2.1, 2.1]}, "seebeck_mass_in_electron_masses": {"300 K": [4.0, 4.0, 4.1, 4.1], "600 K": [4.2, 4.2, 4.2, 4.2], "900 K": [4.2, 4.2, 4.2, 4.2]}, "highest_power_factor_over_relaxation_time_1e10_W_per_m_K2_s": {"300 K": 18, "600 K": 47, "900 K": 71}, "doping_at_that_power_factor_per_cm3": {"300 K": 9e+20, "600 K": 1e+21, "900 K": 1e+21}, "seebeck_coefficient_at_that_power_factor_microvolt_per_K": {"300 K": 118, "600 K": 184, "900 K": 231}, "gap_of_these_bands_eV": 1.08}, "ground_state": {"method": "r²SCAN", "program": "dft", "energy_above_hull_meV_per_atom": 0, "magnetic_order": "none"}, "notes_on_the_results": {"notes": ["The bands are r²SCAN's, corrected by a fit to HSE06's own levels at 40 k-points. Near the edges the fit misses a point that is left out of it by about 4 meV, on average.", "The bands have a gap of 1.08 eV, against a gap of 0.97 eV in r²SCAN with spin–orbit coupling.", "Within 0.3 eV of their top, the valence bands have maxima at Γ (one valley), at Γ (one valley, 0.03 eV lower) and at A (one valley, shared by 2 bands, 0.09 eV lower). Valleys with a barrier of under 15 meV between them count as one. Where two bands cross, the interpolation can make the crossing look like a valley.", "The sums count the calculated bands' states within 1.2 eV of the band edges, with BoltzTraP2's limit on the Fermi function's argument (fd._FD_XMAX) set to 60. For the second set, our script finds the mean squared velocity at each energy in bins of 0.005 meV, on up to eight randomly shifted k-meshes.", "BoltzTraP2 interpolated the bands from 209 k-points that symmetry leaves distinct, and misses further points near the edges by about 1 meV. The crystal's lattice planes lie up to 8.8 Å apart, so each k-point near a band edge was put on a line of 20 across the zone, at right angles to those planes. As a check, the sums were repeated with lines of half as many, and with a Fourier series that is smoother from one line to the next, each time with other random shifts. That changes the given tables of Seebeck coefficients and conductivities by 2% or less, with a coefficient's size taken as at least 86 μV/K and at most 500.", "The undoped crystal's own electrons and holes change the coefficient by 10 μV/K or more up to 10¹⁸ per cm³ at 900 K, and the second set's often at heavier doping and lower temperature too. Those values hang on the gap, and on giving electrons and holes the same relaxation time.", "The undoped values hang on the gap, and the coefficient above all on the assumption that electrons and holes have the same relaxation time. At 600 and 900 K they hold only for a perfect crystal, since a real one's defects can outnumber so few carriers. At 300 K so few carriers cross the gap that they aren't given.", "The highest power factor is sought among the dopings of 10¹⁷ to 10²¹ per cm³ that give the coefficient the carriers' own sign, and leave the Fermi level within 0.5 eV of the gap. At 600 and 900 K it is still rising at one of those limits.", "The remaining notes are on the crystal's structure and ground state.", "At its size, the gap in r²SCAN is typically 20 to 40% too narrow, by our tests, and can be under half the real one."]}, "run_times": {"this_property": ["r²SCAN+SOC single point with band energies, 3 runs (8 atoms, 144 k-points): from 7 s (bands at 49 k-points) to 8 s (bands at 30 k-points) on 16 vCPUs (AMD EPYC), summing to 22 s.", "r²SCAN+SOC single point with band energies (8 atoms, 144 k-points, bands at 8 k-points): 11 s on 4 vCPUs (AMD EPYC).", "Gaussian-process model of a hybrid's correction to the bands, 3 runs: 1 s each on 4 vCPUs (Intel Xeon), summing to 3 s.", "HSE06+SOC single point with band energies, 2 runs (8 atoms, 48 k-points, light settings): 69 s (bands at 14 k-points) and 84 s (bands at 18 k-points) on 16 vCPUs (AMD EPYC).", "r²SCAN+SOC single point with band energies (8 atoms, 144 k-points, bands at 154 k-points): 22 s on 16 vCPUs (Intel Xeon).", "BoltzTraP2, band interpolation and Boltzmann transport, 3 runs (8 atoms, 6 bands): from 9 s (144 irreducible k-points) to 13 s (209 irreducible k-points) on 4 vCPUs (AMD EPYC), summing to 34 s.", "BoltzTraP2, band interpolation and search for valleys (8 atoms, 6 bands, 61 irreducible k-points): 2 s on 4 vCPUs (AMD EPYC).", "Together these used 56 vCPU-minutes."]}}